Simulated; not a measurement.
{"formula": "NbNiZn", "space_group": "Pmma", "property": "electric field gradients and quadrupole couplings", "method": {"name": "r²SCAN", "program": "our DFT code", "known_error": "In our tests on 74 crystals, 83 quadrupole couplings of various elements lay typically 10% from the measured ones, and within 25% four times in five, though small ones can be far off."}, "notes": ["The gradients are for atoms at rest. Vzz is the tensor's principal value of largest size. A coupling is the size of eQVzz/h, for the isotope's tabulated quadrupole moment Q (Stone, IAEA, INDC(NDS)-0833, 2021).", "The gradient at Ni is less sure than the known error says. In our repeats of gradients over 0.3 × 10²¹ V/m² that passed our other checks, our DFT code's and VASP's sizes differed by over a quarter at 17 of 48 sites of Ni and 12 of 44 of Ir, against 4% of all others."], "caution": "Some of these results are doubtful; see the notes after them.", "structure": {"cell": {"a": 4.222, "b": 2.687, "c": 7.359}, "sites": [["Nb", "2e", 0.25, 0, 0.2167], ["Ni", "2f", 0.25, 0.5, 0.9105], ["Zn", "2f", 0.25, 0.5, 0.581]], "relaxed_in": "r²SCAN", "starting_structure": "a calculated one from the Alexandria database"}, "values": {"sites": {"Nb": {"Vzz_1e21_V_per_m2": 1.18, "asymmetry": 0.16, "Vzz_axis": "along c", "isotope": "93Nb", "quadrupole_coupling_size_MHz": 9.17, "highest_NQR_line_MHz": 1.52}, "Ni": {"Vzz_1e21_V_per_m2": 0.85, "asymmetry": 0.74, "isotope": "61Ni", "quadrupole_coupling_size_MHz": 3.35, "highest_NQR_line_MHz": 1.82}, "Zn": {"Vzz_1e21_V_per_m2": 5.24, "asymmetry": 0.54, "isotope": "67Zn", "quadrupole_coupling_size_MHz": 15.5, "highest_NQR_line_MHz": 4.41}}}, "ground_state": {"method": "r²SCAN", "program": "our DFT code", "energy_above_hull_meV_per_atom": 46, "magnetic_order": "none"}, "notes_on_the_results": {"notes": ["By Löwdin's projections, Nb's d orbitals hold 4.69 electrons, and dxy + dx²−y² − (dxz + dyz)/2 − dz² is +0.11, with z along the axis of Vzz. These counts move charge from anions to cations, so they compare only between sites with like neighbours, and to about 0.03 electron. A positive imbalance makes Vzz more positive, but uneven p orbitals, which aren't counted, often outweigh it.", "At Ni and Zn, a coarser mesh of k-points may change the gradient by up to a quarter, or by 0.04 × 10²¹ V/m² where it is small."]}, "run_times": {"this_property": ["Our DFT code, r²SCAN single point with electric field gradients (6 atoms, 4,576 k-points): 9 s on 16 vCPUs (AMD EPYC).", "Our DFT code, r²SCAN single point with electric field gradients (6 atoms, 2,244 k-points): 70 s on 4 vCPUs (Intel Xeon).", "Our DFT code, r²SCAN single point (6 atoms, 1,040 k-points): 52 s on 4 vCPUs (Intel Xeon).", "Together these used 11 vCPU-minutes."]}}